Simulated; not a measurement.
{"material": "amorphous SiO₂/largely crystalline HfO₂ with an oxide layer of 75% Rb and 25% Ga", "family": "dipole layers between amorphous silica and largely crystalline hafnia", "design": {"dopant": "Ga", "codopant": "Rb", "share": 75}, "added_cations_1e14_per_cm2": {"Ga": 1.81, "Rb": 5.44}, "method": "Learned potentials made this structure. NEP89 quenched the two films, and PET-MAD relaxed them, and then, with every mass set to 25 u, melted the middle of the stack at 5000 K, held it at 3200 K for 4.5 ps, cooled it to 1400 K in 9 ps and then to 100 K, and relaxed it. r²SCAN at 500 eV (PAW, Γ point, dipole correction) then relaxed it for up to 12 steps, towards 0.12 eV/Å. Atoms tagged 0 stayed where the potentials put them, and those tagged 2 moved as one body. The undoped stacks' and crystalline oxides' values were calculated beforehand in the DFT code, with the same PAW files. A threshold shift is the vacuum step of a blank, which is the same stack with a layer of HfO₂, less this stack's.", "check_against_measurements": "This method missed its check: for six elements, differences between mean shifts were 0.32 V off, where 0.25 was allowed and predicting no change gives 0.44. That supports a large change's direction, and not its size. The other quantities are unchecked. No measured shift was compared for Ga. No measured shift was compared for Rb.", "limits": "There is no silicon channel, gate metal or fixed charge, and the layer was put at the interface by hand. The potentials have no explicit long-range electrostatics. PET-MAD's energies favour large dipoles more than r²SCAN's do, so it probably exaggerates differences between layers. The slab's free faces can set its gap. The melt's height is fixed by an assumed volume for each oxide, which the added thickness mostly repeats.", "note": "This is one small glass. Its step scatters from glass to glass by 0.6 to 1.2 V, depending on the layer, so only the mean of many is a prediction. A state's shares are as the DFT code divides it among the atoms, and another division would give other shares.", "zero_of_the_shifts": "The blank only adds HfO₂ to HfO₂, which should shift nothing, yet its vacuum step lies 0.26 ± 0.05 V from that of the stack with no layer, for an unknown cause. So the zero of these shifts is unsure by about that much, and those from the blank were mostly more negative than the measured ones.", "threshold_shift_of_all_cells_V": {"mean": -1.394, "standard_error": 0.114, "cells": 125, "mean_from_the_stack_with_no_layer": -1.127}, "r2SCAN": {"vacuum_step_hafnia_less_silica_eV": -1.448, "slab_gap_eV": 3.938, "highest_filled_state_shares": {"Si": 0.05, "O": 0.93, "Hf": 0.0, "Rb": 0.01, "Ga": 0.0}, "lowest_empty_state_shares": {"Si": 0.0, "O": 0.41, "Hf": 0.57, "Rb": 0.02, "Ga": 0.01}, "threshold_shift_V": -0.856, "largest_force_left_eV_per_angstrom": 0.111, "dopants": {"Ga": {"effective_coordination_number": 4.16, "oxygen_bond_angstrom": 1.863, "share_of_its_oxygens_on_Si": 0.56, "share_of_its_oxygens_on_Hf": 0.44}, "Rb": {"effective_coordination_number": 6.63, "oxygen_bond_angstrom": 3.018, "share_of_its_oxygens_on_Si": 0.74, "share_of_its_oxygens_on_Hf": 0.42}}, "Si_O_Si_bridges": 43, "oxygens_on_one_Si": 11, "O_O_bonds": 0}, "structure_from_the_learned_potentials": {"cell_angstrom": [10.5, 10.5, 29.0], "elements": "Si O Si Si Si O O Si O O Si O O O O O Si O Si O O O O Si O Si Si O O O O Si O O O Si Si Si O O O Si Si Si Si O Si O O O O O O Si O O Si O O O O O O O O O Si O O Si O O Hf Hf O O O O Hf O Hf O O O O O O O Hf O O O O Hf Hf O O O Hf Hf O O Hf Hf O O O Hf O O O O O O O Hf Hf O Hf O O O O O O O O Hf O Hf O Hf Hf O O Hf O Hf O Hf O Hf Hf O Rb O O Ga Rb O Rb Ga Rb O Rb Rb O O", "tags": "00010100000110000111010101100011010000111011011010101100001101001110101121222121112211121121222212212221221122112221221111221112121121122122111111111111111111", "positions_angstrom": [[4.517, 4.554, 6.064], [3.075, 4.313, 6.758], [4.161, 9.939, 6.082], [4.46, 5.709, 12.797], [8.043, 7.101, 6.147], [4.302, 0.648, 10.072], [4.951, 3.144, 5.408], [3.866, 0.668, 8.562], [1.1, 3.578, 8.424], [8.564, 9.489, 8.513], [5.426, 1.963, 6.425], [7.846, 10.181, 11.059], [9.126, 4.306, 12.682], [9.339, 2.092, 8.153], [1.422, 2.11, 6.317], [8.844, 5.83, 5.551], [1.598, 0.598, 6.898], [4.765, 5.421, 14.365], [6.776, 9.971, 12.342], [7.371, 7.779, 10.161], [9.036, 8.365, 6.209], [1.611, 9.074, 14.789], [6.899, 2.22, 6.99], [0.34, 8.107, 14.484], [2.257, 0.732, 8.376], [5.955, 7.256, 10.804], [8.425, 8.984, 10.071], [7.51, 6.721, 7.645], [4.508, 1.939, 7.779], [8.569, 0.456, 6.256], [1.866, 7.859, 10.782], [0.418, 7.403, 11.358], [5.689, 4.797, 7.171], [3.762, 4.416, 12.087], [2.621, 10.382, 5.862], [6.006, 6.187, 7.944], [9.541, 4.578, 6.266], [8.461, 1.982, 6.771], [4.495, 7.952, 10.441], [5.814, 6.04, 9.527], [0.144, 5.847, 10.999], [9.264, 9.726, 7.046], [2.73, 3.277, 12.674], [3.288, 8.138, 11.485], [1.624, 3.633, 6.871], [3.278, 9.669, 12.067], [9.972, 2.28, 16.305], [5.227, 0.574, 5.61], [5.837, 6.035, 11.984], [0.638, 4.596, 6.007], [1.22, 3.654, 12.203], [5.017, 7.252, 7.223], [9.84, 8.427, 10.672], [4.026, 0.546, 11.653], [9.304, 4.631, 7.9], [4.519, 5.859, 5.073], [5.155, 7.275, 5.596], [0.322, 10.137, 7.09], [3.001, 3.131, 14.246], [5.523, 0.594, 12.264], [6.736, 7.377, 5.212], [0.18, 6.843, 15.5], [4.384, 8.617, 5.175], [4.37, 9.854, 7.721], [9.493, 8.977, 14.333], [9.814, 3.455, 10.363], [10.313, 4.383, 11.677], [8.979, 3.137, 5.75], [3.515, 7.048, 12.695], [10.008, 3.449, 8.785], [3.103, 1.805, 12.056], [0.463, 7.485, 12.962], [3.701, 2.917, 22.406], [2.034, 6.555, 19.741], [8.944, 1.506, 21.921], [3.703, 1.545, 23.881], [1.954, 4.035, 22.104], [5.456, 0.288, 18.265], [0.202, 2.92, 22.402], [7.19, 2.696, 20.23], [5.511, 1.49, 19.887], [7.305, 9.66, 16.462], [5.45, 1.506, 21.92], [3.699, 6.805, 23.852], [3.595, 9.975, 16.567], [0.182, 7.616, 20.266], [9.421, 2.033, 17.848], [1.956, 9.292, 22.092], [5.436, 6.739, 19.786], [10.406, 0.058, 19.803], [7.202, 4.366, 23.925], [9.525, 5.643, 18.303], [3.698, 4.363, 23.927], [0.205, 8.175, 22.373], [5.45, 5.513, 23.49], [8.95, 4.032, 22.11], [0.884, 1.633, 15.778], [3.707, 9.601, 23.911], [8.954, 0.25, 23.498], [0.118, 8.924, 18.567], [5.449, 4.033, 22.114], [0.204, 4.365, 23.919], [7.204, 8.172, 22.377], [3.197, 3.843, 18.338], [0.201, 6.805, 23.844], [5.447, 6.76, 21.898], [4.065, 2.905, 20.064], [8.671, 6.626, 19.74], [5.459, 9.29, 22.095], [1.954, 6.765, 21.894], [0.25, 2.572, 20.351], [3.876, 5.565, 19.352], [7.199, 1.547, 23.882], [0.206, 9.603, 23.911], [0.203, 1.546, 23.872], [9.001, 1.639, 19.751], [3.706, 8.172, 22.374], [7.199, 6.805, 23.853], [1.654, 10.406, 16.277], [3.602, 8.011, 20.164], [8.834, 1.566, 15.363], [2.463, 4.955, 16.581], [8.946, 6.761, 21.895], [7.208, 9.602, 23.916], [6.978, 5.585, 19.442], [2.185, 2.144, 18.227], [7.51, 0.248, 19.66], [1.953, 5.513, 23.483], [8.748, 8.174, 18.407], [7.199, 2.919, 22.408], [1.462, 4.861, 18.911], [7.06, 9.323, 18.352], [8.951, 5.513, 23.485], [1.474, 7.422, 18.03], [7.082, 8.033, 20.284], [5.456, 0.251, 23.499], [1.957, 1.509, 21.919], [0.526, 5.506, 16.971], [8.954, 9.29, 22.093], [1.957, 0.251, 23.497], [3.689, 0.32, 20.07], [1.723, 1.134, 19.819], [3.876, 9.522, 18.508], [4.626, 3.561, 16.892], [5.515, 1.266, 15.455], [6.198, 8.465, 12.233], [10.316, 9.775, 16.808], [8.538, 10.218, 15.263], [4.864, 8.242, 15.0], [5.397, 8.074, 18.208], [10.057, 1.201, 12.761], [3.728, 4.294, 15.445], [8.073, 6.422, 13.848], [1.883, 10.02, 18.414], [6.764, 3.555, 10.674], [7.4, 4.126, 17.224], [7.398, 10.399, 13.735], [10.111, 3.901, 16.164]]}, "structure_after_r2SCAN": {"cell_angstrom": [10.5, 10.5, 29.0], "elements": "Si O Si Si Si O O Si O O Si O O O O O Si O Si O O O O Si O Si Si O O O O Si O O O Si Si Si O O O Si Si Si Si O Si O O O O O O Si O O Si O O O O O O O O O Si O O Si O O Hf Hf O O O O Hf O Hf O O O O O O O Hf O O O O Hf Hf O O O Hf Hf O O Hf Hf O O O Hf O O O O O O O Hf Hf O Hf O O O O O O O O Hf O Hf O Hf Hf O O Hf O Hf O Hf O Hf Hf O Rb O O Ga Rb O Rb Ga Rb O Rb Rb O O", "tags": "00010100000110000111010101100011010000111011011010101100001101001110101121222121112211121121222212212221221122112221221111221112121121122122111111111111111111", "positions_angstrom": [[4.517, 4.554, 6.064], [3.075, 4.313, 6.758], [4.161, 9.939, 6.082], [4.388, 5.745, 12.764], [8.043, 7.101, 6.147], [4.288, 0.676, 10.072], [4.951, 3.144, 5.408], [3.866, 0.668, 8.562], [1.1, 3.578, 8.424], [8.564, 9.489, 8.513], [5.426, 1.963, 6.425], [7.754, 10.23, 11.014], [9.075, 4.332, 12.665], [9.339, 2.092, 8.153], [1.422, 2.11, 6.317], [8.844, 5.83, 5.551], [1.598, 0.598, 6.898], [4.642, 5.499, 14.345], [6.706, 10.022, 12.322], [7.342, 7.794, 10.16], [9.036, 8.365, 6.209], [1.44, 9.334, 14.703], [6.899, 2.22, 6.99], [0.227, 8.29, 14.408], [2.257, 0.732, 8.376], [5.918, 7.29, 10.8], [8.372, 9.018, 10.068], [7.51, 6.721, 7.645], [4.508, 1.939, 7.779], [8.569, 0.456, 6.256], [1.807, 7.877, 10.688], [0.37, 7.469, 11.331], [5.689, 4.797, 7.171], [3.734, 4.421, 12.064], [2.621, 10.382, 5.862], [6.006, 6.187, 7.944], [9.541, 4.578, 6.266], [8.461, 1.982, 6.771], [4.459, 7.972, 10.394], [5.799, 6.055, 9.527], [0.066, 5.911, 11.006], [9.264, 9.726, 7.046], [2.672, 3.308, 12.646], [3.224, 8.15, 11.405], [1.624, 3.633, 6.871], [3.194, 9.678, 12.0], [9.748, 2.528, 16.219], [5.227, 0.574, 5.61], [5.777, 6.074, 11.981], [0.638, 4.596, 6.007], [1.177, 3.722, 12.172], [5.017, 7.252, 7.223], [9.786, 8.501, 10.689], [3.946, 0.567, 11.638], [9.304, 4.631, 7.9], [4.519, 5.859, 5.073], [5.155, 7.275, 5.596], [0.322, 10.137, 7.09], [2.919, 3.182, 14.225], [5.422, 0.611, 12.279], [6.736, 7.377, 5.212], [0.086, 7.053, 15.452], [4.384, 8.617, 5.175], [4.37, 9.854, 7.721], [9.337, 9.076, 14.248], [9.791, 3.488, 10.356], [10.262, 4.435, 11.664], [8.979, 3.137, 5.75], [3.419, 7.06, 12.617], [10.008, 3.449, 8.785], [3.015, 1.822, 12.04], [0.456, 7.606, 12.929], [3.478, 3.219, 22.33], [1.83, 6.865, 19.668], [8.721, 1.808, 21.845], [3.48, 1.847, 23.804], [1.73, 4.337, 22.028], [5.239, 0.566, 18.188], [-0.021, 3.222, 22.325], [6.966, 2.998, 20.147], [5.292, 1.787, 19.807], [7.147, 9.908, 16.411], [5.226, 1.808, 21.844], [3.476, 7.107, 23.775], [3.4, 10.27, 16.477], [-0.025, 7.924, 20.179], [9.18, 2.293, 17.762], [1.733, 9.594, 22.016], [5.221, 7.039, 19.714], [10.17, 0.342, 19.699], [6.978, 4.668, 23.849], [9.326, 5.968, 18.222], [3.475, 4.665, 23.85], [-0.019, 8.477, 22.296], [5.226, 5.815, 23.414], [8.726, 4.334, 22.033], [0.697, 1.922, 15.743], [3.484, 9.903, 23.834], [8.731, 0.552, 23.422], [-0.092, 9.206, 18.467], [5.226, 4.335, 22.038], [-0.02, 4.667, 23.843], [6.981, 8.474, 22.3], [3.005, 4.121, 18.308], [-0.023, 7.107, 23.768], [5.224, 7.062, 21.822], [3.836, 3.2, 20.03], [8.46, 6.934, 19.661], [5.235, 9.592, 22.019], [1.73, 7.067, 21.818], [0.016, 2.861, 20.277], [3.669, 5.861, 19.282], [6.975, 1.849, 23.806], [-0.018, 9.905, 23.834], [-0.02, 1.848, 23.795], [8.772, 1.927, 19.677], [3.482, 8.474, 22.298], [6.975, 7.107, 23.777], [1.462, 10.683, 16.183], [3.389, 8.31, 20.096], [8.667, 1.747, 15.276], [2.274, 5.137, 16.494], [8.722, 7.063, 21.819], [6.985, 9.904, 23.84], [6.768, 5.901, 19.36], [1.937, 2.459, 18.196], [7.273, 0.544, 19.599], [1.73, 5.815, 23.407], [8.536, 8.489, 18.35], [6.975, 3.221, 22.331], [1.265, 5.168, 18.834], [6.828, 9.611, 18.29], [8.728, 5.815, 23.409], [1.306, 7.727, 17.957], [6.858, 8.337, 20.206], [5.233, 0.553, 23.423], [1.734, 1.811, 21.843], [0.342, 5.714, 16.919], [8.73, 9.592, 22.017], [1.734, 0.553, 23.42], [3.468, 0.613, 19.985], [1.485, 1.419, 19.752], [3.655, 9.82, 18.424], [4.44, 3.745, 16.905], [5.464, 1.48, 15.351], [6.142, 8.508, 12.213], [10.106, 10.024, 16.678], [8.463, 10.361, 15.243], [4.579, 8.421, 14.917], [5.169, 8.361, 18.129], [9.912, 1.271, 12.661], [3.557, 4.41, 15.417], [8.031, 6.448, 13.868], [1.66, 10.324, 18.312], [6.706, 3.562, 10.736], [7.178, 4.388, 17.19], [7.34, 10.521, 13.679], [9.863, 4.158, 16.092]]}, "run_times": ["melt and quench of 2 cells with the learned potential PET-MAD, 64 runs (158 atoms): 2,617 to 5,335 s each on 4 vCPUs (AMD EPYC, Intel Xeon).", "r²SCAN relaxation, 125 runs (158 atoms): 124 to 1,173 s each on 16 vCPUs (AMD EPYC, Intel Xeon).", "HSE06 single point, 4 runs (158 atoms): 615 to 832 s each on 16 vCPUs (Intel Xeon)."]}